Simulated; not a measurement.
{"formula": "InBr", "space_group": "Cmcm", "property": "the electronic and static permittivities, Born charges and optical vibrations at Γ", "method": {"name": "the dielectric response, starting from the crystal as relaxed in r²SCANh", "program": "our DFT code", "run_in": "r²SCANh", "by_quantity": ["birefringence: r²SCANh, of the electrons alone, at long wavelengths; in size", "refractive index: r²SCANh, of the electrons alone, at long wavelengths"], "in_general": "Perturbation theory gives the electronic permittivity and, except in most magnets, the Born charges. Where it can't take the ground state's functional, another stands in. Harmonic vibrations give the ions' part. Against measurements, r²SCAN's electronic permittivity was typically 5% off (HSE06's 2%), at worst 31% high or 66% low, and the top frequency 3%. Across 120 crystals, r²SCAN's static permittivity was typically 4% off below 20, and 21% above. Our DFT code gives the electrons' response and force constants. A repeat uses VASP. Our own scripts take slopes where runs give only forces or Berry phases, impose symmetry and sum rules, find the modes, and apply Gonze and Lee's formulas.", "caveats": ["Our DFT code calculated the response to a field and the vibrations at Γ by perturbation theory in r²SCANh, for the relaxed crystal. The field's k-mesh was a little too coarse. So the response is corrected by two thirds of the change that r²SCAN shows from that mesh to a converged one, since HSE06's electronic permittivity changed by about that share in our tests."]}, "structure": {"cell": {"a": 4.558, "b": 12.5, "c": 4.61}, "sites": [["In", "4c", 0, 0.1093, 0.25], ["Br", "4c", 0, 0.3478, 0.25]], "relaxed_in": "r²SCANh", "starting_structure": "a measured one from the Crystallography Open Database"}, "values": {"electronic_permittivity": 6.41, "static_permittivity": 52.6, "refractive_index": 2.531, "birefringence": 0.238, "lowest_optical_vibration_at_Γ_in_cm⁻¹": 21, "highest_vibration_at_Γ_without_the_longitudinal_shift_in_cm⁻¹": 95, "highest_vibration_at_Γ_with_the_longitudinal_shift_in_cm⁻¹": 140}, "notes_on_the_results": {"notes": ["Our DFT code calculated the response to a field and the vibrations at Γ by perturbation theory in r²SCANh, for the relaxed crystal. The field's k-mesh was a little too coarse. So the response is corrected by two thirds of the change that r²SCAN shows from that mesh to a converged one, since HSE06's electronic permittivity changed by about that share in our tests. Uncorrected, its mean is 6.33.", "Electronic permittivity ε∞, with the ions held: 5.72 along a, 6.58 along b and 6.92 along c, with a mean of 6.41. Well below the gap and above the vibrations, the mean gives a refractive index of 2.531, and the birefringence is 0.238. Light that passes straight through the layers has indices of 2.392 and 2.630, which differ by 0.238.", "Born charges in e, as means over directions: In +2.29, Br −2.29.", "Static permittivity, with the ions free and the cell held: 41.1 along a, 24.1 along b and 92.5 along c, with a mean of 52.6. For a field straight across the layers it is 24.1. Of the 46.1 that the ions add to the mean, 28.5 comes from the vibration at 31 cm⁻¹ (kinetic energy 59% Br and 41% In), 11.8 from that at 46 cm⁻¹ (59% Br and 41% In) and 5.83 from that at 73 cm⁻¹ (59% Br and 41% In). The polar vibrations' mean frequency, weighted by what each adds and taken over inverse squares, is 36 cm⁻¹.", "Optical vibrations at Γ, without the longitudinal shift, in cm⁻¹: 21, 31*, 41, 46*, 64, 67, 67, 73*, 95. Those marked * are infrared-active. The lowest one's kinetic energy is 100% In, and the highest one's 54% Br and 46% In. With the field that a long polar wave brings, the highest frequency in any direction is 140 cm⁻¹."]}, "run_times": {"this_calculation": ["Our DFT code, r²SCANh DFPT Γ-point phonons with their ground state (4 atoms, 144 k-points): 3.1 min on 32 vCPUs (Intel Xeon).", "Our DFT code, r²SCANh single point (4 atoms, 36 k-points): 7 s on 16 vCPUs (AMD EPYC).", "Our DFT code, r²SCANh DFPT permittivity and Born charges with their ground state (4 atoms, 36 k-points): 91 s on 16 vCPUs (AMD EPYC).", "Our DFT code, r²SCANh DFPT permittivity and Born charges with their ground state (4 atoms, 144 k-points): 4.6 min on 32 vCPUs (Intel Xeon).", "Our DFT code, r²SCAN DFPT permittivity and Born charges with their ground state, 3 runs (4 atoms): from 30 s (36 k-points) to 3.5 min (120 k-points, 576-point k-mesh for the field's response in a reduced basis) on 4 vCPUs (Intel Xeon), summing to 6.3 min.", "Together these used 5.0 vCPU-hours."]}}